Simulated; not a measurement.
{"formula": "CeScSe3", "space_group": "Cmcm", "property": "electric field gradients and quadrupole couplings", "method": {"name": "r²SCAN", "program": "dft", "known_error": "In our tests on 74 crystals, none a known magnet or with a U, 83 quadrupole couplings lay typically 10% from the measured ones, but small ones can be far off, and in four salts with nearly degenerate d orbitals Fe's Mössbauer splittings were mostly 1.6 to 3 times too large."}, "notes": ["The gradients are for atoms at rest. Vzz is the tensor's principal value of largest size. A coupling is the size of eQVzz/h, for the isotope's tabulated quadrupole moment Q (Stone, IAEA, INDC(NDS)-0833, 2021). A site's number counts its element's sites in the structure's order.", "Spin–orbit coupling is left out, which can move the gradients at and beside Ce. In our tests it moved some heavy elements' by next to nothing, and Bi's in Bi₂Se₃ by over half.", "The gradients are those of the magnetic state, whose order, uneven filling of the orbitals or slight distortion can give a site a gradient or an asymmetry that the structure's symmetry forbids. Where it makes a site's atoms differ, the largest is given. An NQR line leaves out the hyperfine field of that order, which would split it.", "The remaining notes are on the crystal's structure and ground state.", "r²SCAN leaves the 4f electron of trivalent Ce at the Fermi level, which can make an insulator a metal. A partly filled 4f shell has several states in r²SCAN, and a calculation can end in one that is up to 0.1 eV per atom above the lowest.", "Beside the open 4f shell of trivalent Ce, Eu or Yb, the gap in r²SCAN usually opens at the 4f levels, and was 4 to 8 times too narrow in our tests on five oxides.", "r²SCAN can choose the wrong magnetic order, or give one to a crystal that really has none."], "caution": "Some of these results are doubtful; see the notes after them.", "structure": {"cell": {"a": 3.985, "b": 12.817, "c": 9.765}, "sites": [["Ce", "4c", 0, 0.2533, 0.25], ["Sc", "4a", 0, 0, 0], ["Se", "4c", 0, 0.9223, 0.25], ["Se", "8f", 0, 0.3607, 0.5585]], "relaxed_in": "r²SCAN", "starting_structure": "a guess, made by putting other elements into another crystal's structure, and relaxing or resizing it with learned potentials"}, "values": {"sites": {"Ce": {"Vzz_1e21_V_per_m2": null}, "Sc": {"Vzz_1e21_V_per_m2": -1.6, "asymmetry": 0.26, "Vzz_axis": "towards a neighbouring Se", "isotope": "45Sc", "quadrupole_coupling_size_MHz": 8.51, "highest_NQR_line_MHz": 1.81}, "Se1": {"Vzz_1e21_V_per_m2": 3.43, "asymmetry": 0.97}, "Se2": {"Vzz_1e21_V_per_m2": -5.08, "asymmetry": 0.34}}}, "ground_state": {"method": "r²SCAN", "program": "dft", "energy_above_hull_meV_per_atom": 0, "magnetic_order": "ferromagnetic", "kind_of_order_is_decided_in_this_method": false}, "notes_on_the_results": {"notes": ["In 10²¹ V/m², Vzz comes out as −6.65 (asymmetry 0.40) at Ce. That isn't given as a value, since the f shell may be partly filled, and this calculation can't be relied on for which of its orbitals are filled.", "Where the asymmetry is near 1, Vzz's sign and axis say little.", "The remaining notes are on the crystal's structure and ground state.", "Learned potentials relaxed some other structures of this formula and put them higher, and DFT didn't calculate them, so one may still be lower.", "The magnetic order is undecided, since the lowest states are too close to rank with confidence.", "A distortion to a lower symmetry shifts atoms by up to 0.02 Å, which is averaged out in the structure that is given."]}, "run_times": {"this_property": ["r²SCAN single point with electric field gradients (20 atoms, 180 k-points, spin-polarised): 15 min on 16 vCPUs (Intel Xeon)."]}}